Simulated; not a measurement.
{"formula": "RuS2", "space_group": "Pa-3", "property": "relaxed structure and ground state", "method": {"name": "LAK", "program": "VASP 6.6.1", "in_general": "The crystal is relaxed with density functional theory in VASP, a plane-wave PAW code, using LAK, a meta-GGA functional, with spin. DFT starts from a learned potential's guess (PET-MAD or PET-OMat) where that lies near the starting structure, and from the starting structure too where the guess goes far. A few collinear magnetic orders are tried wherever a moment survives, and the relaxation keeps the starting symmetry unless such an order lowers it. All this is at 0 K, for perfectly ordered crystals, without zero-point energy, spin–orbit coupling, a Hubbard U or long-range dispersion forces. VASP gives the energies, forces and stresses, and our own optimiser moves the atoms and the cell, with the stress corrected for the finite cutoff."}, "values": {"volume_Å3_per_atom": 15.69, "density_g_per_cm3": 5.83, "formation_energy_eV_per_atom": -0.671, "band_gap_eV": 1.5, "least_direct_gap_eV": 1.7, "magnetic_order": "none"}, "structure": {"cell": {"a": 5.731}, "sites": [["Ru", "4a", 0, 0, 0], ["S", "8c", 0.3915, 0.3915, 0.3915]], "relaxed_in": "LAK", "starting_structure": "a measured one from the Crystallography Open Database", "before_relaxation": {"space_group": "Pa-3", "cell": {"a": 5.611}, "sites": [["Ru", "4a", 0, 0, 0], ["S", "8c", 0.3883, 0.3883, 0.3883]]}}, "measured": ["Measured at an unlisted temperature: a = 5.611 Å (Lutz et al., Acta Crystallographica C, 1990; COD 9016356). The relaxed volume is 6.5% larger. In the measured cell, the relaxed fractional coordinates put every atom within 0.04 Å of its measured place."], "notes_on_the_results": {"notes": ["Relaxed RuS₂: space group Pa-3, 12 atoms in the primitive cell, 15.69 Å³ per atom, 5.83 g/cm³", "Neighbours: Ru has 6 S at 2.41 Å [RuS₆ octahedron, angles 86 to 94°]. S has 1 S at 2.15 Å and 3 Ru at 2.41 Å.", "Formation energy: −0.671 eV per atom, from hcp Ru (space group P6_3/mmc) and orthorhombic S₈ (space group Fddd).", "Magnetism: no moments survive from a start with parallel spins.", "Band gap (LAK): 1.50 eV, indirect, from a point near k = (0.47, 0, 0) to Γ. The least direct gap is 1.70 eV, at Γ. Here k is in the reciprocal axes of the conventional cell."]}, "run_times": {"this_calculation": ["VASP, LAK single point, 2 runs (12 atoms): 84 s (108 k-points) and 88 s (32 k-points, spin-polarised, light settings) on 4 vCPUs (Intel Xeon).", "The learned potential PET-OMat, finite-difference Hessian to precondition DFT's relaxation (12 atoms): 9 s on 4 vCPUs (AMD EPYC).", "VASP, LAK relaxation (12 atoms, 32 k-points, 5 steps): 3.3 min on 4 vCPUs (Intel Xeon).", "VASP, LAK single point with band energies (12 atoms, 54 k-points, bands at 63 k-points): 5.7 min on 4 vCPUs (Intel Xeon).", "Together these used 48 vCPU-minutes."]}}